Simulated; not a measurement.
{"film": "amorphous In–Ga–Zn oxide (In:Ga:Zn = 5:1:3)", "defect": "one added H", "method": "Plane-wave PAW DFT in VASP 6.6.1, with the potentials In_d, Ga_d_GW, Zn, O and H, at 450 eV, in a periodic amorphous cell of about 72 metal atoms, made self-consistent at the one k-point (¼, ¼, ¼). Each run begins with a rough one in PBEsol, which in a charged cell gives a BRMIX warning, as it starts from neutral atoms. Every run is a single point at a structure that r²SCAN relaxed in our DFT code, in a cell that a learned potential had quenched. A defect's structure is a minimum from a search about one site. It needn't be the lowest there, nor its charge the stable one. The cell has one defect for about 100 O, and a uniform background cancels any charge. Its O are matched to the perfect film's by the least movement, which also names any vacant site, and a distance from the defect is from the nearest of that site and its H. r²SCAN and LAK are meta-GGAs, and HSE06 is a screened hybrid. A shift is a core electron's binding energy, as XPS sees it, less its element's mean in the perfect cell. An initial-state shift has no hole, and is that of the depth of r²SCAN's 1s level, for the metals too. A shift with the hole comes from the cost in total energy of taking an electron from one atom's O 1s, In 3d, Ga 2p or Zn 2p shell and out of the cell, while the valence electrons relax, without spin, and the atoms and the other core electrons are held. That cost less the 1s level's depth is set against its mean over eight O, or two atoms of that metal, drawn at random from the perfect cell, and the difference is added to the initial-state shift. A defect's cell is aligned with the perfect one on the levels of the half of the atoms that lie furthest from the defect. The atoms described are any hydroxyl's O, the nearest metal to any H on metal and, where electrons are trapped, the nearby metal or pair of metals whose spheres gain most s electrons in r²SCAN. Beside an H, those must also match the metals that hold the electrons in our DFT code. If that leaves no O or no metal, the most changed one is added, which is that within 4 Å whose 1s level the defect moves most, up or down. In, Ga and Zn count as bonded to O within 2.65, 2.35 and 2.5 Å, and to H within 2.45, 2.2 and 2.25, and H to O within 1.3.", "film's_making": "The film is modelled by 6 cubic, periodic and stoichiometric cells of 168 atoms, with no surface and no hydrogen of their own. A learned potential cooled each from a melt, at 10 K/ps from 1,900 to 700 K, at no pressure. 2 more of this film's cells were dropped for beginning to crystallise. r²SCAN relaxed the cells to zero pressure, though a cube keeps a shear stress of about 1 GPa, and aged them: it put a vacancy (neutral, and +2) or a proton at each O, or a hydride beside each metal atom, relaxed, undid that and relaxed again, and kept any form that was over 0.04 eV lower with no O–O or metal–metal bond. A wider search can still find lower ones. A sputtered or ALD film isn't made so, and its structure may differ.", "known_errors": "An initial-state shift can have the wrong sign beside a defect: in our first 450 or so defects, r²SCAN's hole added 0.4 to 1.0 eV at a hydroxyl, and took 0.3 to 1.0 eV from a metal with trapped electrons, 0.2 ± 0.1 from a hydride's metal and 0.1 ± 0.2 from an O beside a vacancy. Beside a charged defect that was alone, with no free carriers, the shifts would be roughly 0.2 eV higher for each positive charge and lower for each negative one, which can be 100% of them, and that isn't added. The few drawn atoms leave the zero of the shifts with a hole unsure by about 0.04 eV, or 8% of a shift of 0.5 eV. In five defects' cells, a cutoff of 600 eV or four k-points moved r²SCAN's shifts by at most 0.01 eV, or 2% of their mean size. Between gases, such shifts were within about 5% of those of PySCF with all electrons, though each metal had only two or three gases. No larger cell was tried, and no second code has repeated a film.", "lab_check": "Against hydroxyls' measured O 1s shifts in eight crystalline hydroxides and oxyhydroxides, r²SCAN's were 14% (0.16 eV) off on average, mostly too small, which passes our bar of 25%. LAK's and HSE06's were 12% off. In amorphous InGaZnO₄, ZnGa₂O₄ and ZnAl₂O₄, seven separations of O 1s from a metal's line, less the same in that metal's own oxide, were 92% (0.23 eV) off in r²SCAN, which misses that bar, though the sources themselves scatter by 0.1 to 0.3 eV. The shifts of metal–metal bonds in GaSe and InSe had the right sign and were 33% too small, but are too few for a test. No shift at a vacancy or a hydride was checked.", "series": "XPS shifts: added H atoms in amorphous In–Ga–Zn oxide (In:Ga:Zn = 5:1:3)", "cell": {"name": "cell 2, site 135", "atoms_with_no_defect": "In40 Ga8 Zn24 O96", "side_Å": 12.97, "film's_density_g/cm³": 6.31}, "charge": "−1", "hydrogen_is": "a hydroxyl", "atoms_within_4_Å_of_the_defect_or_described_below,_by_their_numbers_in_this_cell,_xyz_in_Å": "H 168: 0.00 0.00 0.00; O 79: -0.37 -0.81 0.61; O 157: 0.42 0.98 -0.88; Zn 50: -0.80 0.13 2.28; Ga 40: 1.13 -2.04 0.77; In 27: 1.28 -0.37 -2.22; O 135: -1.13 -0.49 -2.44; In 1: -2.16 -1.45 -0.89; In 10: 0.96 2.56 0.46; O 107: 2.10 -1.67 -0.73; In 15: -1.45 1.59 -1.80; O 142: -0.21 2.03 2.22; O 124: 2.68 1.43 0.99; O 134: -1.11 3.12 -0.34; O 99: 2.13 -1.42 2.17; O 122: 0.21 -3.61 0.96; O 136: -1.22 -3.15 -1.81; O 85: -3.05 -2.21 0.81; In 14: -3.60 1.39 0.01; O 110: 3.23 0.57 -2.19; O 144: -2.52 -0.24 3.08", "about_this_form": ["Its H is bonded as at charge +1, and metals nearby trap the two further electrons. Except in Ga-rich films with no In, such forms nearly always lie over their site's form at +1 in HSE06, even with the Fermi level at the conduction edge."], "atoms": [{"line": "O 1s of atom 79", "is": "a hydroxyl's O", "neighbours_(and_how_many_O_each_metal_has)": "Ga at 1.95 Å (4 O), Zn at 1.96 Å (4 O), In at 2.43 Å (5 O); H at 1.082 Å", "from_the_defect_Å": 1.08, "in_the_perfect_film": "Ga at 1.83 Å (4 O), Zn at 1.92 Å (4 O), In at 2.12 Å (5 O)", "moved_from_there_Å": 0.14, "initial-state_shift_in_r²SCAN_eV": 0.8, "of_which_the_change_from_the_perfect_film_eV": 1.44, "shift_with_the_hole_eV": {"r²SCAN": 1.22, "LAK": 1.31, "HSE06": 1.21}}, {"line": "In 3d of atom 14", "is": "a metal with a share of the trapped electrons", "neighbours": "O at 2.09, 2.11 and 2.19 Å; nearest metal In at 2.81 Å", "from_the_defect_Å": 3.85, "in_the_perfect_film": "O at 2.02, 2.07, 2.08, 2.15 and 2.25 Å; nearest metal In at 3.12 Å", "moved_from_there_Å": 0.68, "s_electrons_gained_in_r²SCAN": 0.17, "initial-state_shift_in_r²SCAN_eV": 0.26, "of_which_the_change_from_the_perfect_film_eV": 0.5, "shift_with_the_hole_eV": {"r²SCAN": -0.37, "LAK": -0.37, "HSE06": -0.42}}], "other_atoms_within_4_Å": {"columns": "the atom (and its neighbours), its distance from the defect in Å, its initial-state shift in r²SCAN, and the change in that from the perfect film, in eV", "rows": ["O 157 (In3, was In3Zn) 1.38 -0.43 -0.28", "Zn 50 (4 O) 2.42 0.40 0.50", "Ga 40 (4 O) 2.46 -0.02 0.52", "In 27 (6 O) 2.59 0.09 -0.15", "O 135 (In4) 2.73 0.10 -0.14", "In 1 (5 O) 2.75 0.53 0.61", "In 10 (6 O, was 5 O) 2.77 -0.32 -0.43", "O 107 (InGaZn) 2.78 0.02 0.15", "In 15 (5 O) 2.80 -0.11 -0.08", "O 142 (In2Zn2) 3.01 0.20 -0.20", "O 124 (In3) 3.19 -0.71 -0.35", "O 134 (In2GaZn, was In3Zn) 3.33 -0.64 -0.73", "O 99 (In2Ga) 3.35 0.01 0.03", "O 122 (GaZn2) 3.74 0.11 0.12", "O 136 (In2Zn2) 3.83 0.01 0.01", "O 85 (In2Ga) 3.85 -0.16 0.08", "O 110 (In2Zn2) 3.95 0.10 0.03", "O 144 (InGaZn2) 3.98 0.22 0.17"]}, "initial-state_shifts_in_r²SCAN_of_the_cell's_95_O_other_than_a_hydroxyl's": {"mean_change_from_the_perfect_film_of_the_12_within_4_Å_eV": -0.09, "greatest_eV": {"here": 0.87, "at_the_same_sites_in_the_perfect_film": 1.08}, "number_over_+0.8_eV": {"here": 1, "at_the_same_sites_in_the_perfect_film": 2}}, "rough_addition_to_the_shifts_beside_the_defect_if_it_were_alone,_with_no_background_or_free_carriers,_as_a_point_charge_in_the_film's_calculated_static_permittivity_eV": -0.18, "mean_seconds_for_one_hole_on_16_vCPUs,_with_the_last_two_starting_from_r²SCAN's_orbitals": {"the start in PBEsol": 211, "r²SCAN": 358, "LAK": 442, "HSE06": 2130}, "run_times": ["r²SCAN ground state, with core levels and field gradients, in VASP, 2 runs (168 to 169 atoms): 593 to 727 s each on 16 vCPUs (AMD EPYC, Intel Xeon).", "single points with a core hole in r²SCAN, then LAK, then HSE06, in VASP, 2 runs (169 atoms): 2,400 to 3,886 s each on 16 vCPUs (Intel Xeon).", "LAK ground state, with core levels and field gradients, in VASP (169 atoms): 589 s on 16 vCPUs (AMD EPYC).", "HSE06 ground state, with core levels and field gradients, in VASP (169 atoms): 3,711 s on 16 vCPUs (AMD EPYC)."]}